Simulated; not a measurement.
{"formula": "Sr3Rh2P", "space_group": "R-3c", "property": "optical response and colour of a metal", "method": {"name": "r²SCAN", "program": "dft", "known_error": "In our tests on 21 metals, its reflectance near 633 nm missed the measured one by 4 percentage points in the median, but by 19 to 28 in copper, TiN and AuAl₂, and in an earlier test by 38 in VN."}, "notes": ["The spectrum is that of independent particles, without local fields or spin–orbit coupling. The free electrons' damping isn't calculated, but taken as 0.1 eV. The transitions between bands are smeared by 0.1 eV, and their lifetimes, which would smooth peaks and dips, are left out.", "A reflectance is a flat surface's at normal incidence, and the colour is that of its mirror reflection in daylight. They and ε are means over polarisations. The film is free-standing and has that mean ε, and the sunlight is AM1.5G. The sphere is far smaller than the wavelength, and a value for a range is a mean over photon energy. The dip is the lowest clear local minimum from 390 to 750 nm, and its place is only rough.", "The lowest plasmon is taken as the first energy at which ε₁ rises through zero with an ε₂ under 2, or under 5 if that zero is sharp. The strongest peak of energy loss can lie far higher. Over 8 eV ε₁ often grazes zero, so the plasmon can be many eV wide, and another zero could have counted. Its energy hasn't been tested against measurement."], "caution": "Some of these results are doubtful; see the notes after them.", "structure": {"cell": {"a": 8.872, "c": 14.131}, "sites": [["Sr", "18e", 0.327, 0, 0.25], ["Rh", "12c", 0, 0, 0.1576], ["P", "6b", 0, 0, 0]], "relaxed_in": "r²SCAN", "starting_structure": "a calculated one from the Open Quantum Materials Database"}, "values": {"unscreened_plasma_energy_of_free_electrons_eV": 3.96, "least_unscreened_plasma_energy_over_polarisations_eV": 1.33, "polarisation_of_plasmon_and_onset": "along c", "lowest_plasmon_eV": 8.21, "interband_onset_eV": null, "reflectance_percent": {"450 nm": 42, "550 nm": 38, "633 nm": 40, "650 nm": 41}, "permittivity_at_633_nm": {"ε1": 5.8, "ε2": 6.1}, "dip_in_reflectance": {"wavelength_nm": 560, "reflectance_percent": 38}, "interband_ε2": {"0.5 eV": 19, "0.75 eV": 6.0, "1 eV": 4.0, "1.25 eV": 3.8, "1.5 eV": 3.5, "2 eV": 6.2, "3 eV": 11, "5 eV": 5.1}, "colour_CIELAB": {"L*": 68, "a*": 3, "b*": -4, "C*": 5}, "sunlight_absorbed_by_an_opaque_piece_percent": 55, "daylight_through_a_10_nm_film_percent": 46, "width_of_hyperbolic_range_eV": 1.05, "absorption_of_a_small_sphere_in_water_um2_per_um3": {"400 to 700 nm": 17, "700 to 1350 nm": 3.5}, "mean_interband_ε2_from_800_to_2500_nm": 5.7}, "ground_state": {"method": "r²SCAN", "program": "dft", "energy_above_hull_meV_per_atom": 17, "magnetic_order": "none"}, "notes_on_the_results": {"notes": ["The free electrons' plasma energy is 3.96 eV (1.3 across c and 6.6 along c). The plasmon is given for light polarised along c, where the crystal conducts best. With the transitions between bands, the lowest plasmon lies at 8.21 eV, where that polarisation's ε₁ rises through zero and ε₂, with the free electrons' part, is 1.4.", "Up to 8 eV, the mean ε₂ of the transitions between bands has a local peak of 11 at 3.0 eV. For light polarised along c, the ε₂ of the transitions between bands is already over 1 at 0.3 eV, the lowest energy that is looked at, so no onset is given. A clear window, in which it stays under 1 just above the plasmon, is looked for only where the plasmon lies under 5 eV.", "At 633 nm, by axis, ε is 11 + 6.3i across c and −4.2 + 5.9i along c. Depending on the polarisation, it reflects 33% across c and 54% along c, a contrast of 21 points.", "The absorption of a small sphere of it in water has no strong, clear peak between 0.5 and 5 eV, but rises to 76 μm² per μm³ by 5 eV. The sphere's plasmon needs ε₁ near −3.5 and a small ε₂.", "From 0.84 eV to 1.89 eV the crystal is hyperbolic: ε₁ is negative for one polarisation and positive for another, and in both larger in size than ε₂. The loss matters least at 1.12 eV, where ε is 7.8 + 2.7i across c and −36 + 8.9i along c. Its lower end is set by the positive ε₁, and just beyond it ε is 3.5 + 3.7i across c. Its upper end is set by the negative ε₁, and just beyond it ε is −5.3 + 5.4i along c.", "Its free electrons move almost only along one direction. Such a metal often opens a gap by a Peierls distortion, which needs a larger cell or less symmetry than the relaxation allows."]}, "run_times": {"this_property": ["r²SCAN single point with independent-particle optics (12 atoms, 243 k-points, 208 bands, k·p interpolation between the k-points): 2.6 min on 4 vCPUs (Intel Xeon)."]}}